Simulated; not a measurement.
{"material": "amorphous Ni₆₅Ta₃₀B₅", "nominal_atomic_percent": {"B": 5.0, "Ni": 65.0, "Ta": 30.0}, "how_its_cells_were_made": "The learned potential PET-MAD-S 1.6 cooled 6 melts of about 100 atoms (starting temperature 4300 to 4400 K) at 120 K/ps, with its pressure corrected to DFT's, to 45% of their starting temperature, and then to 300 K in a few ps. VASP, in r²SCAN at one k-point, without spin, then relaxed each glass's atoms and volume at 0 K. So fast a quench leaves more disorder than a real glass has, and the composition may really crystallise or unmix.", "cell": "Number 6 of 6. One cell's values scatter about the glass's.", "atoms_in_the_cell": {"B": 5, "Ni": 67, "Ta": 31}, "structure": {"method": "A learned potential's quench, relaxed in r²SCAN by VASP.", "cubic_cell_side_angstrom": 10.905, "positions_angstrom": {"B": [[0.28, 0.33, 3.38], [9.8, 6.82, 3.0], [8.41, 6.95, 10.39], [8.02, 8.29, 6.6], [9.99, 4.62, 7.82]], "Ni": [[0.48, 1.54, 5.2], [7.91, 4.26, 7.29], [5.36, 7.54, 9.11], [7.21, 5.51, 9.37], [1.14, 1.97, 0.2], [9.6, 7.32, 1.14], [9.13, 10.9, 3.32], [0.89, 6.19, 4.84], [0.94, 3.94, 3.97], [3.9, 0.4, 3.09], [1.02, 8.49, 6.19], [9.64, 5.8, 9.45], [4.73, 5.39, 10.12], [4.48, 9.44, 5.24], [7.87, 0.22, 1.4], [5.37, 10.4, 1.05], [10.89, 3.46, 1.65], [8.66, 6.55, 7.44], [9.97, 8.31, 9.83], [6.36, 10.07, 9.73], [9.68, 4.89, 3.53], [2.63, 7.78, 4.53], [4.72, 7.73, 0.56], [0.57, 5.83, 2.33], [6.28, 2.71, 6.42], [1.64, 10.48, 2.08], [8.09, 3.72, 5.03], [6.8, 1.13, 8.22], [8.61, 8.56, 3.05], [8.85, 2.41, 0.76], [1.59, 1.84, 2.81], [7.01, 8.2, 4.74], [1.93, 1.8, 7.11], [4.71, 0.99, 9.73], [2.26, 0.59, 9.19], [9.79, 9.68, 1.18], [7.67, 3.65, 2.69], [3.84, 3.63, 6.89], [6.09, 7.86, 6.82], [3.13, 5.08, 3.69], [3.04, 7.14, 9.82], [3.93, 2.94, 2.66], [2.72, 10.17, 7.2], [8.4, 9.95, 5.39], [7.23, 5.92, 5.63], [2.78, 6.66, 1.81], [6.87, 6.39, 0.69], [6.86, 3.93, 0.38], [7.39, 1.6, 4.15], [2.68, 5.36, 8.39], [6.3, 0.17, 5.92], [7.64, 8.08, 8.96], [10.61, 10.02, 4.89], [9.78, 8.82, 7.49], [3.1, 5.73, 5.98], [2.26, 8.65, 0.6], [7.58, 9.95, 7.58], [10.48, 0.94, 1.55], [10.34, 2.63, 7.31], [9.85, 5.0, 5.9], [1.38, 8.78, 8.73], [5.03, 1.59, 4.65], [4.55, 3.18, 0.3], [10.64, 1.4, 9.32], [5.15, 9.78, 7.73], [6.86, 1.51, 10.55], [6.04, 7.98, 2.48]], "Ta": [[5.41, 5.57, 7.35], [0.4, 3.91, 9.7], [3.26, 1.07, 0.81], [6.07, 1.96, 1.95], [3.45, 7.82, 7.22], [7.49, 8.8, 0.6], [0.57, 8.41, 2.95], [4.34, 1.15, 7.17], [5.65, 4.01, 4.41], [9.75, 2.38, 3.6], [3.7, 8.95, 2.56], [2.18, 10.47, 4.8], [8.57, 3.15, 9.31], [2.83, 2.62, 4.81], [2.97, 3.04, 9.22], [4.98, 5.27, 1.83], [0.48, 6.62, 7.79], [3.79, 9.52, 9.78], [0.66, 10.27, 10.58], [9.69, 7.42, 5.2], [0.26, 10.83, 7.37], [9.15, 4.92, 0.9], [4.92, 6.85, 4.58], [6.44, 10.28, 3.46], [5.79, 3.29, 8.93], [8.75, 10.86, 9.61], [0.88, 6.61, 10.83], [2.28, 4.18, 1.2], [1.22, 4.16, 6.6], [8.49, 1.37, 6.46], [7.52, 6.13, 3.19]]}}, "density": {"method": "The volume that VASP's r²SCAN gave after the learned potential's quench.", "known_error": "Against 31 measured amorphous metals it was 3% high on average, and its root-mean-square error in a change was 9%.", "g_per_cm3": 12.3}, "resistivity": {"method": "Calculated by the Kubo–Greenwood formula, in r²SCAN without spin, by our plane-wave PAW DFT code, at 500 eV on a shifted 3×3×3 mesh. The formula's delta function is broadened to a half-width of 0.1 eV at 1/e of its height. The conductivity is averaged over the axes. The structure is VASP's relaxed one, with no thermal motion, so the temperature enters only by the Fermi function. Spin–orbit coupling, localisation beyond the cell, and a real sample's impurities, voids and surfaces are left out.", "known_error": "It narrowly missed our bar on 93 measured amorphous metals with under 40% of Mn, Fe and Co. It was about 10% low on average, and the root-mean-square error of the logarithm was 26% (32% among films), against 53% for one constant. By a split made afterwards, the 71 that are based on transition metals give 21% against 28%, with 83% of clearly different pairs in the right order, where our bar is 85%. All ten that measure over 300 µΩ cm came out at 0.4 to 0.7 of that. Only one of the 93 held nitrogen, and none was a boride or phosphide of an early transition metal.", "at_300_k_microohm_cm": 167.0, "at_other_broadenings_microohm_cm": {"0.05 eV": 172.0, "0.2 eV": 168.0, "0.4 eV": 167.0}, "notes_on_the_results": {"cautions": ["Among the checked alloys that were calculated at 100 to 200 µΩ cm, one constant did as well as this method (22%), so a small difference from another such alloy may not be real."]}}, "density_of_states": {"method": "Our sums over the same levels, in r²SCAN without spin, by our plane-wave PAW DFT code, each broadened by exp(−x²/s²) with s = 0.15 eV, and counting both spins.", "known_error": "It wasn't checked against measurements. A measured Sommerfeld coefficient is larger than the bare one, by the electrons' coupling to vibrations and spins.", "at_the_fermi_level_per_ev_and_atom": 0.73}, "run_times": ["r²SCAN ground state and Kubo–Greenwood sums in our DFT code (103 atoms): 306 s on 16 vCPUs (AMD EPYC)."]}